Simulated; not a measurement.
{"formula": "NaAc(CO3)2", "space_group": "Pmc2_1", "property": "electric field gradients and quadrupole couplings", "method": {"name": "r²SCAN", "program": "dft", "known_error": "In our tests on 74 crystals, 83 quadrupole couplings of various elements lay typically 10% from the measured ones, and within 25% four times in five, though small ones can be far off."}, "notes": ["The gradients are for atoms at rest. Vzz is the tensor's principal value of largest size. A coupling is the size of eQVzz/h, for the isotope's tabulated quadrupole moment Q (Stone, IAEA, INDC(NDS)-0833, 2021). A site's number counts its element's sites in the structure's order.", "We haven't compared a gradient at Ac with measurement, so the known error doesn't cover it.", "The values leave out spin–orbit coupling.", "The remaining notes are on the crystal's structure and ground state.", "The gap in r²SCAN is typically 20 to 30% too narrow, by our tests."], "caution": "Some of these results are doubtful; see the notes after them.", "values": {"sites": {"Na": {"Vzz_1e21_V_per_m2": 0.91, "asymmetry": 0.94, "Vzz_axis": "along b", "isotope": "23Na", "quadrupole_coupling_size_MHz": 2.3, "highest_NQR_line_MHz": 1.31}, "Ac": {"Vzz_1e21_V_per_m2": 3.5, "asymmetry": 0.58}, "C1": {"Vzz_1e21_V_per_m2": 2.97, "asymmetry": 0.06}, "C2": {"Vzz_1e21_V_per_m2": 3.2, "asymmetry": 0.16}, "O1": {"Vzz_1e21_V_per_m2": 11.0, "asymmetry": 0.86, "isotope": "17O", "quadrupole_coupling_size_MHz": 6.8, "highest_NQR_line_MHz": 1.84}, "O2": {"Vzz_1e21_V_per_m2": -12.6, "asymmetry": 0.99, "isotope": "17O", "quadrupole_coupling_size_MHz": 7.78, "highest_NQR_line_MHz": 2.06}, "O3": {"Vzz_1e21_V_per_m2": 11.9, "asymmetry": 0.85, "isotope": "17O", "quadrupole_coupling_size_MHz": 7.36, "highest_NQR_line_MHz": 2.0}, "O4": {"Vzz_1e21_V_per_m2": -11.5, "asymmetry": 0.99, "isotope": "17O", "quadrupole_coupling_size_MHz": 7.09, "highest_NQR_line_MHz": 1.88}}}, "structure": {"cell": {"a": 5.26, "b": 6.571, "c": 7.381}, "sites": [["Na", "2a", 0, 0.0255, 0], ["Ac", "2b", 0.5, 0.3647, 0.2998], ["C", "2a", 0, 0.4662, 0.972], ["C", "2b", 0.5, 0.0891, 0.7174], ["O", "2a", 0, 0.3591, 0.3932], ["O", "2b", 0.5, 0.2667, 0.6422], ["O", "4c", 0.213, 0.3783, 0.0069], ["O", "4c", 0.2901, 0.0027, 0.2527]], "relaxed_in": "r²SCAN", "starting_structure": "a guess, made by putting other elements into another crystal's structure, and relaxing or resizing it with learned potentials"}, "ground_state": {"method": "r²SCAN", "program": "dft", "energy_above_hull_meV_per_atom": 0, "magnetic_order": "none"}, "notes_on_the_results": {"notes": ["Where the asymmetry is near 1, Vzz's sign and axis say little."]}, "run_times": {"this_property": ["r²SCAN single point with electric field gradients (20 atoms, 160 k-points): 61 s on 4 vCPUs (Intel Xeon)."]}}